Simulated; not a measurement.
{"formula": "SrLaAuZn", "space_group": "F-43m", "property": "orbital make-up of the electronic states", "method": {"name": "r²SCAN, with Löwdin's projections of the states", "program": "our DFT code", "known_error": "In our tests on 61 crystals, our DFT code and VASP agreed within 0.05 eV on a centre and 1 point on a share nine times in ten, but another choice of orbitals often changes a share by 10 to 60% of itself, and typically moves a centre by 0.1 eV, or by 0.3 for an early metal's d and 0.7 for a metal's p."}, "notes": ["Our DFT code projects the states on free atoms' orbitals, made orthogonal by Löwdin's method, and our own script averages over energy, so counts and shares are approximate.", "A shell's centre is the mean energy of the middle 80% of its filled states, over all its element's atoms, and its marks are the means around their 10% and 90% points. Its count includes its share of the bonds, so a formally empty shell has one too.", "In our tests against measurement (in arXiv:1505.05245 and arXiv:2007.11150), r²SCAN put the d states of Zn and Cd 1.6 to 3.2 eV too high.", "Energies are from the Fermi level, and states are counted down to −12 eV, or −17 for La 5d and Zn 3d. A shell may have gaps between its marks, so its centre is a mean and needn't be a level. Weight in a distant band can pull a mark far out, and the centre too.", "Densities of states are of both spins, and are converged to about 5%, except beside narrow peaks and in dips. Those at the Fermi level are averaged over about 0.1 eV, so beside a steep edge they take in its tail.", "The rest of the states lies in shells that aren't named, such as most elements' outer s, or in no orbital, as between the atoms. Most metals' empty p shells aren't projected on, so their neighbours' counts and shares take in part of that weight.", "The empty d shell of Sr is projected on for the shares, and not for the counts.", "The d shells of Sr and La are wide enough to take in part of the neighbours' states, so their weight in the filled states and at the Fermi level can be too high.", "The f shell of La is empty in the free atom, so its count is mixed in from other states, and its weight in the filled states and at the Fermi level depends much on the projection.", "These states are calculated without spin–orbit coupling, which would split Au 5d."], "values": {"filled_shells": {"La 5d": {"electrons_per_atom": 2.7, "centre_eV": -1.83, "lower_mark_eV": -4.8, "upper_mark_eV": -0.2}, "La 4f": {"electrons_per_atom": 0.2, "centre_eV": -1.41, "lower_mark_eV": -4.6, "upper_mark_eV": -0.1}, "Au 5d": {"electrons_per_atom": 9.7, "centre_eV": -4.6, "lower_mark_eV": -4.8, "upper_mark_eV": -4.2}, "Zn 3d": {"electrons_per_atom": 10.0, "centre_eV": -7.3, "lower_mark_eV": -7.3, "upper_mark_eV": -7.3}}, "states_at_the_fermi_level_per_eV_per_atom": 0.67, "mean_states_per_eV_per_atom_in_ranges_from_the_fermi_level": {"−1.5 to 0 eV": 0.62, "−0.3 to 0 eV": 0.76, "0 to 0.3 eV": 0.63, "0 to 1.5 eV": 0.79}, "shares_at_the_fermi_level_percent": {"La 5d": 40, "Sr 4d": 19, "La 4f": 5, "Au 5d": 3, "the rest": 32}, "states_at_the_fermi_level_per_eV_per_atom_of_its_element": {"Sr 4d": 0.51, "La 5d": 1.09, "La 4f": 0.14, "Au 5d": 0.089, "Zn 3d": 0.007}}, "structure": {"cell": {"a": 7.574}, "sites": [["Sr", "4a", 0, 0, 0], ["La", "4b", 0.5, 0.5, 0.5], ["Au", "4c", 0.25, 0.25, 0.25], ["Zn", "4d", 0.75, 0.75, 0.75]], "relaxed_in": "r²SCAN", "starting_structure": "a calculated one from the Alexandria database"}, "ground_state": {"method": "r²SCAN", "program": "our DFT code", "energy_above_hull_meV_per_atom": 81, "magnetic_order": "none"}, "notes_on_the_results": {"notes": ["Within 1.5 eV of the Fermi level the density of states, per eV and atom and averaged over about 0.1 eV, is highest (1.62) at +1.05 eV. It stays above half of that from +0.88 to +1.23 eV. Within 1.5 eV of the Fermi level it is lowest (0.21) at the lower end of that range."]}, "run_times": {"this_property": ["Our DFT code, r²SCAN single point with density of states, 2 runs (4 atoms, 8×8×8 k-mesh, 15×15×15 k-mesh for the density of states): 23 to 34 s each on 4 vCPUs (Intel Xeon).", "Of these, the runs added for the analysis of the shells (methods run: r²SCAN) used 92 vCPU-seconds.", "Of these, the runs added for the analysis of the Fermi level (methods run: r²SCAN) used 2.3 vCPU-minutes.", "A calculation may also rest on runs that weren't added for it."]}}